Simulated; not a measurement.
{"step": "RhCl(CO)2* + Zn* → Rh(CO)2* + ZnCl*", "covered_by": "Zn*, 16 in the cell, or 15.9 a nm²", "face": "Rh(111)", "about": "Part of a network of reactions for the thermal atomic layer deposition of Rh on itself. The slab was cut from the crystal at rev-vdW-DF2's lattice (a = 3.811 Å), and is 6.6 Å thick, with its lowest 50% of atoms held. In rev-vdW-DF2's tests of this slab with Cl, CO and an adatom, a finer k-mesh than the energies' moved an energy of adsorption by up to 0.01 eV (0.6%), a wider cell (where the site was the same) by 0.04 eV (2.1%), and more held layers by 0.06 eV (3.0%), where the percentages are of those energies' mean size. The clean slab has no moment in rev-vdW-DF2, but r²SCAN+rVV10 has a magnetic state that is 3 meV an atom lower, which isn't used.", "method": "Plane-wave PAW DFT in our DFT code. rev-vdW-DF2 made the structures and vibrations, from starts that learned potentials proposed, and r²SCAN+rVV10, optB88-vdW and RPBE are single points on those structures. optB88-vdW is close kin to rev-vdW-DF2, so their agreement shows little. RPBE has no dispersion, so it binds large fragments too weakly, to the slab and to each other. A star marks what is adsorbed. Energies are electronic, with no zero-point energy unless they say so. PET-MAD ran with D3 dispersion. The slab is Rh64, with its lowest 32 atoms held, in a cell of 1.01 nm² by 25 Å, with a dipole correction. Its k-mesh is 2×2 shifted for structures and 3×3 shifted for energies, which are extrapolated from a Gaussian smearing of 0.2 eV. Each energy had a search for lower electronic states. rev-vdW-DF2's also tested for a magnet, and the other methods have spin only where it found one. In a bond or a structure the slab's atoms are marked (s) and the layer's (l), and z is from the slab's highest atom under the layer alone. Atoms count as bonded within 1.22 times the sum of their covalent radii plus 0.1 Å, and hollows of different stacking aren't told apart. Wavenumbers are with the slab held still, so by the reduced mass the stretch of a bond to one of its atoms is too low, by up to about half where that atom is much the lighter. The layer is held still too, so the stretch of a heavy atom's bond to one of its light atoms can be several times too low. The layer serves as the surface. Its atoms stay near their places in the lowest arrangement found in which all touch the slab, and none of the slab's moves by over about 1.8 Å. Each energy is taken against that layer alone. Whatever the equation names is added to the whole layer. Whether such a layer would form, or last at a process's temperature, isn't tested here. Each reactant and product is at its lowest found, in a cell of its own with the whole layer.", "the_layer_alone_in_rev-vdW-DF2": {"copies_by_their_bonds": {"Zn to 3 Rh": 16}, "contacts_of_bonding_length_between_copies": {"Zn–Zn": 48}}, "search": "The learned potential PET-MAD began 18 scans and 40 guesses with the bonds half made, and refined the lowest. DFT tried 2 of its lowest paths, and a lower one may exist. Moves between sites are taken to be faster than the step.", "known_errors": ["Against 15 barriers of small molecules on Ru, Rh, Ir and NiAl, derived from measurements (three are those of functionals that match molecular beams, one of them RPBE), the mean absolute error was 0.41 eV (46% of the mean size) in rev-vdW-DF2, 0.50 (55%) in r²SCAN+rVV10, 0.35 (39%) in optB88-vdW and 0.16 (18%) in RPBE. On average rev-vdW-DF2 put the 7 from the gas 0.56 eV (77%) too low, the 5 splittings on the surface 0.29 eV (31%) too low and the 3 recombinations 0.28 eV (22%) too high. In rev-vdW-DF2, 29 differences between them of over 0.2 eV (0.87 on average) were 58% off, and 86% had the right sign. So rev-vdW-DF2 missed our pass mark (0.2 eV and 25%, with differences under 50% off and 85% right in sign). RPBE met it. Trends between faces are barely tested. No measured case had a halogen, a precursor or a large ligand, or was on Mo or a silicide.", "In all 26 whole reactions that were checked against tabulated enthalpies (of metal halides, carbonyls and RuO₄), all four methods put the way from the gaseous precursor to the film too far uphill, by a mean 1.6 to 1.9 eV a molecule (47% to 57% of the mean size). Their spread doesn't show this error, and how it's shared among the steps is unknown.", "That check is of clean faces. Among spectators only two values were checked, water's binding among O on Ru and CO's barrier to burning among O on Rh (with 0.44 of a layer, against the measured 0.5), and the mean absolute error was 0.18 eV (20% of the mean size) in rev-vdW-DF2, 0.33 (37%) in r²SCAN+rVV10, 0.18 (21%) in optB88-vdW and 0.27 (30%) in RPBE. These are too few for a pass.", "A lower arrangement may exist. A fragment that is no step's reactant has seldom had such a start.", "Of 161 random states and tops on covered faces, a search twice as long from another seed found one lower by over 0.1 eV for 29 (18%), by 1.12 eV at most, and only a higher one for 25. It found one for 1 of the 2 that had none.", "In 14 random cases with no spin in the narrower cells, VASP's r²SCAN+rVV10 gave the saddles' heights over their two ends within 0.008 eV of this program's on average (1.0% of their mean size), and 0.04 eV at worst."], "outcome": "The top is a saddle that was converged on DFT's forces, with a negative curvature along its mode. DFT relaxations from its two sides gave the structures before and after it. Those could stop at 0.05 eV/Å, so either may be a shelf and no true minimum. It's the highest point of a path of several stages, not all of which DFT followed.", "in_rev-vdW-DF2": {"apart": {}, "along_the_path": {"before": {"eV_against_the_top_on_the_structures_mesh": -0.01, "parting_Rh1–Cl6_Å": 2.65, "forming_Cl6–Zn7_Å": 3.43, "bonded": "Rh to 3 Zn; Cl to 1 Zn; Zn to 3 Zn"}, "top": {"eV_against_the_top_on_the_structures_mesh": 0.0, "parting_Rh1–Cl6_Å": 2.67, "forming_Cl6–Zn7_Å": 3.1, "bonded": "Rh to 3 Zn; Cl to 1 Zn; Zn to 2 Zn"}, "after": {"eV_against_the_top_on_the_structures_mesh": -0.05, "parting_Rh1–Cl6_Å": 2.79, "forming_Cl6–Zn7_Å": 2.49, "bonded": "Rh to 3 Zn; Cl to 1 Zn; Zn to 3 Zn"}}, "at_the_top": {"bonds_to_the_slab_Å": {"Rh1–Zn(l)": [2.63, 2.64, 2.64], "Cl6–Zn(l)": [2.38], "Zn7–Zn(l)": [2.5, 2.5]}, "own_bonds_Å": {"Rh1–C2": 1.89, "C2–O3": 1.16, "Rh1–C4": 1.9, "C4–O5": 1.15, "Rh1–Cl6": 2.67, "Rh1–Zn7": 2.59}, "bader_charge_e": -0.65, "bader_charges_e": {"Rh1": 0.07, "C2": 0.89, "O3": -1.11, "C4": 0.93, "O5": -1.12, "Cl6": -0.56, "Zn7": 0.25}, "work_function_eV": {"the_layer_alone": 4.66, "with_it": 5.11}, "wavenumbers_cm-1": "24i 32 37 48 55 72 78 87 123 133 142 167 190 310 341 414 439 466 477 1950 1987", "structure_Å": "Rh1 0.00 0.00 4.26; C2 0.98 1.13 5.40; O3 1.42 1.96 6.08; C4 -1.74 0.28 4.97; O5 -2.74 0.47 5.52; Cl6 0.12 -2.65 4.54; Zn7 2.49 -0.69 4.14; Zn(l) -1.48 -0.61 2.16; Zn(l) 1.21 -0.59 2.00; Zn(l) -0.09 1.71 2.25; Zn(l) -0.09 -3.01 2.20; Zn(l) 4.03 -0.66 2.16"}}, "notes": ["The equation's Zn* is a further atom on the whole layer, which is often bound more weakly than the layer's own, and its coverage isn't the layer's. Handing the same piece to the layer's own atoms is another step, the plain splitting.", "Either they attract, or a lower state of one was missed, so no energy or rate is taken from theirs."], "doubts": ["Some of these results are doubtful; see the notes after them."], "notes_on_the_results": {"doubts": ["Past the top the new bond has formed, but the products are still joined. DFT didn't follow the rest of the way, so the barrier may be too low."]}, "run_times": ["a search for a fragment's layers with the learned potential PET-MAD (84 atoms): 1,088 s on 16 vCPUs (AMD EPYC).", "anneals by molecular dynamics, and relaxations with a learned potential, and not DFT (80 atoms): 96 s on one shared H100.", "relaxations with a learned potential, and not DFT (80 atoms): 1 s on one shared H100.", "rev-vdW-DF2 relaxation of a slab in our DFT code, 2 runs (80 atoms): 43 to 57 s each on 16 vCPUs (AMD EPYC).", "rev-vdW-DF2 single point on a slab in our DFT code, with a search for lower electronic states, 4 runs (80 to 87 atoms): 45 to 1,047 s each on 16 vCPUs (AMD EPYC, Intel Xeon).", "a search for a fragment's poses with the learned potential PET-MAD (86 atoms): 1,614 s on 16 vCPUs (Intel Xeon).", "a search for a step's saddles with the learned potential PET-MAD (87 atoms): 4,299 s on 16 vCPUs (Intel Xeon).", "rev-vdW-DF2 search for a saddle and its ends in our DFT code, with the learned potential PET-MAD choosing the steps (87 atoms): 1,297 s on 16 vCPUs (Intel Xeon).", "r²SCAN+rVV10 single point on a slab in our DFT code, with a search for lower electronic states, 2 runs (80 to 87 atoms): 224 to 292 s each on 16 vCPUs (AMD EPYC, Intel Xeon).", "optB88-vdW single point on a slab in our DFT code, with a search for lower electronic states, 2 runs (80 to 87 atoms): 72 to 233 s each on 16 vCPUs (AMD EPYC, Intel Xeon).", "RPBE single point on a slab in our DFT code, with a search for lower electronic states, 2 runs (80 to 87 atoms): 35 to 63 s each on 16 vCPUs (AMD EPYC).", "rev-vdW-DF2 force constants of an adsorbate by finite differences in our DFT code, 2 runs (87 atoms): 488 to 890 s each on 16 vCPUs (Intel Xeon)."]}